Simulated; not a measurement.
{"formula": "SrGeO3", "space_group": "Pm-3m", "property": "lattice thermal conductivity", "of": {"temperature_K": 300}, "method": {"name": "the phonons' Boltzmann equation by relaxation times, with three-phonon and isotope scattering, and wave-like tunnelling between branches, on forces from r²SCAN", "program": "The DFT code and phono3py 4.13, with our own scripts for the force constants", "known_error": "In our tests near 300 K, some in PBEsol, crystals that were too anharmonic for this method or had imaginary modes came out at 0.3 to 4 times the measured value."}, "notes": ["The remaining notes are on the crystal's structure and ground state.", "The measured crystal that matches it was made under high pressure, and may be only metastable at normal pressure.", "A real form can lie above another if it is made at high pressure or temperature. DFT can also misrank two forms, as r²SCAN puts rutile above anatase, and hcp Co above bcc."], "caution": "Some of these results are doubtful; see the notes after them.", "structure": {"cell": {"a": 3.803}, "sites": [["Sr", "1a", 0, 0, 0], ["Ge", "1b", 0.5, 0.5, 0.5], ["O", "3c", 0, 0.5, 0.5]], "relaxed_in": "r²SCAN", "starting_structure": "a measured one from the Crystallography Open Database"}, "values": {"conductivity_W_per_m_K": null}, "ground_state": {"method": "r²SCAN", "program": "dft", "energy_above_hull_meV_per_atom": 84, "magnetic_order": "none"}, "notes_on_the_results": {"notes": ["The conductivity isn't settled, since the fitted force constants give imaginary phonons, among them one of 28i cm⁻¹ at R (in the Brillouin zone of Pm-3m), with 100% of its kinetic energy on O, so the crystal may be unstable at 0 K in this method, though the error from the fit or the k-points can be as large in a soft mode.", "With the imaginary modes simply left out, phono3py gives 6.8 W/(m K) at 300 K, as a mean over directions. That is by relaxation times and tunnelling, and without four-phonon scattering. It may be far off, and counts as no value. In our test in DFT, five real crystals with modes of up to 110i cm⁻¹ came out at 0.3 to 1.9 times their measured conductivities.", "A separate calculation of its harmonic spectrum, by frozen waves, found no imaginary mode at its own wavevectors.", "The remaining notes are on the crystal's structure and ground state.", "The crystal lies 84 meV per atom above another structure of this formula, a measured one (COD 1530475) in space group P-1.", "At its size, the gap in r²SCAN is typically 20 to 40% too narrow, by our tests, and can be under half the real one."]}, "run_times": {"this_property": ["Drawing of randomly displaced supercells: 1 s on 4 vCPUs (Intel Xeon).", "r²SCAN single point, 72 runs: from 8 s (20 atoms, 18 k-points) to 19 s (30 atoms, 25 k-points) on 4 vCPUs (AMD EPYC), summing to 15 min.", "r²SCAN single point, 6 runs (30 atoms): from 8 s (30 k-points) to 13 s (48 k-points) on 16 vCPUs (AMD EPYC), summing to 61 s.", "r²SCAN DFPT permittivity and Born charges with their ground state (5 atoms, 256 k-points, 256-point k-mesh for the density and further k-points of its own for the field's response): 20 s on 4 vCPUs (Intel Xeon 6975P-C).", "phono3py, harmonic phonons, after a fit of force constants to given forces (5 atoms, 2,197 q-points): 5 s on 16 vCPUs (Intel Xeon).", "phono3py, phonon Boltzmann transport by relaxation times with three-phonon scattering, after a fit of force constants to given forces (5 atoms, 2,197 q-points): 31 s on 16 vCPUs (Intel Xeon).", "Together these used 86 vCPU-minutes."]}}